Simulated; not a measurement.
{"formula": "Li2TlInF6", "space_group": "R-3", "property": "refractive index and optical absorption", "method": {"name": "r²SCAN by independent particles, moved to HSE06's gap, without excitons, local fields, phonons or spin–orbit coupling", "program": "dft", "known_error": "In our tests on 54 crystals with direct gaps over 1.2 eV, it missed the refractive index measured below the gap by 3% on average, while Abbe numbers were about a quarter too high, and absorption near the edge was often only half the measured."}, "notes": ["The onsets rest on HSE06's gap, which is too narrow in such halides, and leave out excitons, which lower a real edge and so take back part of that error. In our tests on five, that gap lay from 1.5 eV under the measured edge of absorption to 0.3 above it.", "In our tests on five halides of Tl or Pb, HSE06's gap with the coupling was 0.4 to 1.0 eV narrower than the measured one.", "Coordinates of k are in the reciprocal axes of the conventional cell.", "The remaining notes are on the crystal's structure and ground state.", "Without spin–orbit coupling, the gap in r²SCAN of a halide of Tl or Pb is typically about 10% too narrow.", "With spin–orbit coupling a gap in r²SCAN is usually too narrow, so it needn't be nearer the real one than the gap without."], "caution": "Some of these results are doubtful; see the notes after them.", "structure": {"cell": {"a": 5.757, "c": 15.638}, "sites": [["Li", "6c", 0, 0, 0.2689], ["Tl", "3a", 0, 0, 0], ["In", "3b", 0, 0, 0.5], ["F", "18f", 0.0112, 0.4256, 0.0874]], "relaxed_in": "r²SCAN", "starting_structure": "a calculated one from the Alexandria database"}, "values": {"refractive_index_at_long_wavelengths": 1.56, "electronic_permittivity": 2.42, "refractive_index_at_589_nm": 1.58, "birefringence_at_long_wavelengths": 0.002, "birefringence_at_589_nm": 0.001, "abbe_number": 41, "onset_of_direct_absorption_at_1_per_μm_eV": 6.11, "onset_above_band_gap_eV": 0.34, "onset_of_direct_absorption_at_10_per_μm_eV": 6.19, "direct_absorption_at_589_nm_per_μm": 0, "efficiency_of_an_ideal_solar_cell_0.5_μm_thick_by_direct_absorption_percent": 0.0}, "ground_state": {"method": "r²SCAN", "program": "dft", "energy_above_hull_meV_per_atom": 60, "magnetic_order": "none"}, "notes_on_the_results": {"notes": ["Every transition is moved up by 0.83 eV, which makes the least direct gap 6.11 eV, as in HSE06. The band gap in HSE06 is 5.76 eV, and without phonons nothing is absorbed between the two.", "The transition across r²SCAN's least direct gap, at the zone-boundary point k = (0, 0, 1.5), is allowed: its Kane energy 2|p|²/m is 2.36 eV, as a mean over polarisations (0.00 across c and 7.1 along c).", "The polarisations' onsets lie close together: their spread, from where one reaches 1 per μm to where all do, is 0.05 eV.", "Up to 13 eV, the mean ε₂, smoothed by 0.1 eV, has peaks of 3.0 at 6.5 eV, 3.1 at 8.2 eV, 1.6 at 10.2 eV and 1.4 at 12.3 eV.", "Spin–orbit coupling, which is left out, narrows the least direct gap by 0.14 eV, and may move the onsets by as much.", "The remaining notes are on the crystal's structure and ground state.", "Started from a learned potential's guess instead, DFT relaxes the crystal into another form, with space group R-3 and 15.75 Å³ per atom, which is 19 meV per atom lower, and which the energy above the hull doesn't count."]}, "run_times": {"this_property": ["HSE06 single point with band energies (10 atoms, 50 k-points, bands at 2 k-points): 7 s on 16 vCPUs (AMD EPYC).", "r²SCAN single point with independent-particle optics (10 atoms, 5×5×5 k-mesh, 69 bands, k·p interpolation between the k-points): 36 s on 4 vCPUs (Intel Xeon).", "r²SCAN single point with independent-particle optics (10 atoms, 5×5×5 k-mesh, 1 k-point for the optics, 21 empty bands): 10 s on 4 vCPUs (Intel Xeon).", "Together these used 4.9 vCPU-minutes."]}}